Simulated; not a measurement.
{"formula": "AuPS2", "space_group": "Pm", "property": "lattice thermal conductivity", "of": {"temperature_K": 600}, "method": {"name": "the phonons' Boltzmann equation with three-phonon, four-phonon and isotope scattering, and wave-like tunnelling between branches, on forces from r²SCAN+rVV10", "program": "The DFT code, phono3py 4.13 and FourPhonon 1.3, with our own scripts for the force constants", "known_error": "In our test of r²SCAN+rVV10 near 300 K on 14 crystals of layers or chains, and none of molecules, it was typically a factor of 1.4 from the measured value, and mostly too high."}, "notes": ["The crystal is taken as perfectly ordered, and any mixing of its elements on one kind of site, as in a solid solution, would usually lower the conductivity, and greatly if their masses differ widely.", "The conductivity is a mean over directions, for the perfect lattice as it is at 0 K, whether or not that survives to this temperature.", "The force constants were fitted to the forces in 250 randomly displaced supercells, with Born charges found by perturbation theory with r²SCAN.", "Across weak bonds the value is the least sure: in three layered crystals, other random supercells moved it by 11 to 24%, and the ratio of the best direction to the worst by up to 37%.", "The strongest bonds set the cubic forces' share, which says little of a loosely held atom.", "The carriers' medians are weighted by the heat that each mode carries, and that of the free path needn't be the product of the other two. These medians follow whichever modes still carry the heat, so more scattering can raise them.", "The carriers' speed along a direction is only its part that way, and the figures that name no direction are of the mean.", "Branches are counted from the lowest at each wavevector.", "The phonons' mesh has 3,887 wavevectors, and a listed mode's share of the heat is that of all its equivalent wavevectors together. The modes nearest Γ also stand for the longer waves that the mesh misses, so their shares, and those of the lowest frequencies, depend on the mesh. The four-phonon rates are sampled at random, so the lifetime and share of a mode that is scattered mostly that way can be far off.", "Tunnelling between branches is in the conductivity, and is left out of the shares of the heat and of the medians.", "The grains' walls are taken to scatter every phonon. The values by axis within one grain include tunnelling.", "An element's sites are numbered in the order in which the structure lists them.", "Wavevectors q are in the reciprocal axes of the conventional cell.", "The values leave out spin–orbit coupling."], "caution": "Some of these results are doubtful; see the notes after them.", "values": {"conductivity_W_per_m_K": 4.5, "conductivity_by_axis_W_per_m_K": {"a": 4.8, "b": 7.8, "c": 1.5}, "principal_conductivities_W_per_m_K": [0.82, 4.8, 7.8], "isotopically_pure_conductivity_W_per_m_K": 4.5, "conductivity_in_100_nm_grains_W_per_m_K": 3.7, "conductivity_by_axis_within_one_100_nm_grain_W_per_m_K": {"a": 3.6, "b": 7.1, "c": 0.94}, "frequency_below_which_heat_is_carried_in_100_nm_grains_cm-1": {"50%": 106, "90%": 227}, "percent_of_heat_by_the_lowest_three_branches_in_100_nm_grains": 44, "lattice_thermal_diffusivity_mm2_per_s": 2.5, "isochoric_heat_capacity_MJ_per_m3_K": 1.82, "heat_carriers": {"median_free_path_nm": 11, "median_speed_km_per_s": 3.2, "median_lifetime_ps": 2.8, "percent_of_heat_capacity_that_carries_half_the_heat": 5.4}, "heat_carriers_along_the_best_direction": {"median_speed_km_per_s": 4.0, "median_lifetime_ps": 1.8, "percent_of_heat_capacity_that_carries_half_the_heat": 4.1}, "heat_carriers_along_the_worst_direction": {"median_speed_km_per_s": 1.1, "median_lifetime_ps": 37, "percent_of_heat_capacity_that_carries_half_the_heat": 0.12}, "frequency_below_which_heat_is_carried_cm-1": {"50%": 93, "90%": 221}, "percent_of_heat_by_frequency_cm-1": {"0 to 50": 35, "50 to 100": 20, "100 to 150": 18, "150 to 200": 13, "200 to 250": 8, "250 to 300": 2, "over 300": 4}, "percent_of_heat_by_branch": {"1": 12, "2": 11, "3": 27, "4": 7, "5": 13, "6": 12, "7 to 12": 17}, "modes_that_carry_the_most_heat": [{"branch": 3, "at": "q = (1/13, 0, 0)", "equivalent_wavevectors": 2, "frequency_cm-1": 23, "speed_km_per_s": 4.7, "lifetime_ps": 64, "percent_of_heat": 1.5}, {"branch": 3, "at": "q = (1/13, 1/23, 0)", "equivalent_wavevectors": 4, "frequency_cm-1": 24, "speed_km_per_s": 3.9, "lifetime_ps": 38, "percent_of_heat": 1.0}, {"branch": 2, "at": "q = (0, 0, 1/13)", "equivalent_wavevectors": 2, "frequency_cm-1": 8, "speed_km_per_s": 1.9, "lifetime_ps": 210, "percent_of_heat": 0.9}, {"branch": 3, "at": "q = (1/13, 1/23, −1/13)", "equivalent_wavevectors": 4, "frequency_cm-1": 25, "speed_km_per_s": 3.7, "lifetime_ps": 26, "percent_of_heat": 0.6}, {"branch": 3, "at": "q = (1/13, 0, −1/13)", "equivalent_wavevectors": 2, "frequency_cm-1": 24, "speed_km_per_s": 4.5, "lifetime_ps": 28, "percent_of_heat": 0.6}, {"branch": 2, "at": "q = (1/13, 0, −1/13)", "equivalent_wavevectors": 2, "frequency_cm-1": 10, "speed_km_per_s": 1.8, "lifetime_ps": 140, "percent_of_heat": 0.5}, {"branch": 3, "at": "q = (2/13, 1/23, 0)", "equivalent_wavevectors": 4, "frequency_cm-1": 44, "speed_km_per_s": 4.1, "lifetime_ps": 21, "percent_of_heat": 0.5}, {"branch": 3, "at": "q = (1/13, 0, 1/13)", "equivalent_wavevectors": 2, "frequency_cm-1": 26, "speed_km_per_s": 3.9, "lifetime_ps": 39, "percent_of_heat": 0.5}], "heat_capacity_weighted_anharmonic_linewidth_percent_of_frequency": 4.5, "that_linewidth_without_four_phonon_scattering_percent": 1.9, "cubic_forces_at_classical_thermal_displacements_percent_of_harmonic": 24, "four_phonon_percent_of_heat_carrying_phonons_scattering": 23, "tunnelling_percent_of_conductivity": 2}, "structure": {"cell": {"a": 5.527, "b": 3.224, "c": 5.314, "beta": 112.23}, "sites": [["Au", "1a", 0, 0, 0], ["P", "1a", 0.3426, 0, 0.866], ["S", "1a", 0.6802, 0, 0.1903], ["S", "1b", 0.3376, 0.5, 0.5914]], "relaxed_in": "r²SCAN+rVV10", "starting_structure": "a calculated one from the Alexandria database"}, "ground_state": {"method": "r²SCAN+rVV10", "program": "dft", "energy_above_hull_meV_per_atom": 23, "magnetic_order": "none"}, "notes_on_the_results": {"notes": ["The direction of the lowest principal value lies 1° from the normal to a and b.", "The conductivity would be 57% higher without four-phonon scattering, and 3% lower in the relaxation-time approximation. The rise without four-phonon scattering is more than those collisions' share suggests, partly since it rests on modes with little other scattering, which are sampled coarsely.", "Our own correction for the longest sound waves, which phono3py's mesh samples poorly, gives 4% of the conductivity.", "By the fitted force constants, the lowest optical mode at Γ is 101 cm⁻¹, moving the atoms mostly along b, with 52% of its kinetic energy on S (29% on S1 and 24% on S2), 32% on Au and 15% on P; and the lowest mode of the waves that double the cell, at q = (0, 1/2, 1/2), is 27 cm⁻¹, moving the atoms mostly along a, with 78% of its kinetic energy on Au and 14% on S (14% on S1). Under 40 cm⁻¹ the fit can be off by tens of cm⁻¹, and can hide a weak instability. A mode can be low because its atoms are heavy, so these shares needn't show which atom is held most loosely.", "At 600 K its phonons are strongly damped. Heat then also shifts their frequencies, which is left out, and can change the value by a third or more.", "A separate calculation of its harmonic spectrum, by frozen waves, found no imaginary mode at its own wavevectors.", "The remaining notes are on the crystal's structure and ground state.", "At its size, the gap in r²SCAN+rVV10 is typically 20 to 40% too narrow, by our tests, and can be under half the real one."]}, "run_times": {"this_property": ["Drawing of randomly displaced supercells: 2 s on 4 vCPUs (AMD EPYC).", "r²SCAN+rVV10 single point, 192 runs: from 6 s (16 atoms, 18 k-points) to 21 s (32 atoms, 2×2×2 k-mesh) on 4 vCPUs (AMD EPYC), summing to 41 min.", "r²SCAN+rVV10 single point, 62 runs: from 5 s (28 atoms, 12 k-points) to 16 s (32 atoms, 3×3×3 k-mesh) on 16 vCPUs (AMD EPYC), summing to 8.3 min.", "r²SCAN DFPT permittivity and Born charges with their ground state (4 atoms, 240 k-points, 1,440-point k-mesh for the density and further k-points of its own for the field's response): 24 s on 16 vCPUs (AMD EPYC).", "phono3py and FourPhonon, phonon Boltzmann transport with three-phonon scattering and randomly sampled four-phonon processes, after a fit of force constants to given forces (4 atoms, 3,887 three-phonon q-points): 8.4 min on 16 vCPUs (AMD EPYC).", "Together these used 7.3 vCPU-hours."]}}